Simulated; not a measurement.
{"formula": "LaMgNi4", "space_group": "F-43m", "property": "surface energy and work function", "of": {"face": "(1 0 0)", "terminations": ["2 Ni, with La at 0.87 Å beneath it as cut", "Mg, with 2 Ni at 0.90 Å beneath it as cut"]}, "method": {"name": "r²SCAN on a slab", "program": "dft", "known_error": "In our r²SCAN tests on four faces of Fe and Ni, work functions were 0.25 to 1.0 eV too low, and Fe's mean surface energy matched measurement; other magnets' are untested."}, "notes": ["The slab was started in the crystal's magnetic order, and no other was tried at the face.", "The surface stress is rough: in our test on one face of a metal, it went from 0.8 to 1.9 N/m with the mesh and the thickness.", "The cut breaks 23.9 Mg–Ni (2.93 Å), 16.0 La–Ni (2.94 Å), 16.0 Ni–Ni (2.54 Å) and 8.0 La–Mg (3.07 Å) bonds per nm², for the two new faces together.", "The slab's two sides differ, so its energy and stress are their means, and any pair of numbers is in the order of the terminations.", "The slab is bare and stoichiometric. A learned potential (PET-OMat) chose its cut and starting positions, from which r²SCAN relaxed it, with its middle held. A reconstruction may have been missed, and no other thickness was tried."], "caution": "Some of these results are doubtful; see the notes after them.", "structure": {"cell": {"a": 7.08}, "sites": [["La", "4a", 0, 0, 0], ["Mg", "4c", 0.25, 0.25, 0.25], ["Ni", "16e", 0.6231, 0.6231, 0.6231]], "relaxed_in": "r²SCAN", "starting_structure": "a calculated one from the Materials Project", "slab": {"atoms": 36, "thickness_A": 10.6, "surface_cell": {"a": 7.08, "b": 7.08, "gamma": 90.0}}}, "values": {"mean_surface_energy_J_per_m2": 1.47, "work_function_eV": [3.68, 3.5], "mean_tensile_surface_stress_averaged_over_directions_N_per_m": 1.8, "outer_atoms_move_out_from_slab_middle_A": [{"Ni": -0.31}, {"Mg": {"least": -0.27, "greatest": 0.98}}]}, "ground_state": {"method": "r²SCAN", "program": "dft", "energy_above_hull_meV_per_atom": 0, "magnetic_order": "ferromagnetic", "kind_of_order_is_decided_in_this_method": false}, "notes_on_the_results": {"notes": ["Relaxing forms new Mg–Mg bonds of 3.10 Å, and doubles the face's cell.", "It moves Mg atoms by up to 2.4 Å, so the values are of a face that has rearranged, and may no longer end as it was cut.", "Another cut of this face gives 1.41 J/m².", "Another cut of this face gives 1.45 J/m².", "The remaining notes are on the crystal's structure and ground state.", "The magnetic order is undecided, since the lowest states are too close to rank with confidence. DFT often gives a metal weak moments that the real one lacks, so this one's may not be real."]}, "run_times": {"this_property": ["The learned potential PET-OMat, first guess at the structure, which DFT may not use (6 atoms): 12 s on 4 vCPUs (AMD EPYC).", "The learned potential PET-OMat, screening and relaxations of candidate slabs, 3 runs (at most 96 atoms): from 58 s (1 face) to 3.4 min (7 faces) on 16 vCPUs, summing to 5.7 min.", "r²SCAN relaxation in a fixed cell, 8 runs (spin-polarised, cell with vacuum): from 71 s (18 atoms, 64 k-points, 4 steps) to 6.2 min (30 atoms, 48 k-points, 8 steps) on 16 vCPUs (AMD EPYC), summing to 28 min.", "r²SCAN single point, 11 runs (spin-polarised): from 46 s (18 atoms, 121 k-points, cell with vacuum) to 8.5 min (36 atoms, 77 k-points, cell with vacuum) on 16 vCPUs (AMD EPYC), summing to 36 min.", "r²SCAN single point (6 atoms, 1,936 k-points, spin-polarised): 3.5 min on 4 vCPUs (AMD EPYC).", "Together these used 19 vCPU-hours.", "These runs were for 8 cuts of its faces together."]}}